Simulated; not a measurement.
{"formula": "Y5Co5Ga", "space_group": "Cmcm", "property": "surface energy and work function", "of": {"face": "(0 1 1)", "termination": "Co, with Y at 0.18 Å, Y at 1.59 Å, YCo2 at 1.91 Å, Y at 2.02 Å and YCo2 at 3.32 Å beneath it as cut"}, "method": {"name": "r²SCAN on a slab", "program": "dft", "known_error": "In our r²SCAN tests on four faces of Fe and Ni, work functions were 0.25 to 1.0 eV too low, and Fe's mean surface energy matched measurement; other magnets' are untested."}, "notes": ["The slab was started in the crystal's magnetic order, and no other was tried at the face.", "The surface stress is rough: in our test on one face of a metal, it went from 0.8 to 1.9 N/m with the mesh and the thickness.", "The moments are sizes, for each element's outermost atoms, however deep those lie. Each is within a sphere whose radius is about 0.4 of its atom's shortest bond, so a change in that bond at the face changes the value by that alone.", "The cut isn't flat, but goes round some atoms.", "The cut breaks 21.0 Y–Y (3.43 to 3.60 Å), 14.7 Y–Co (2.92 to 3.15 Å), 8.4 Y–Ga (3.11 to 3.41 Å), 4.2 Co–Ga (2.47 Å) and 2.1 Co–Co (2.53 Å) bonds per nm², for the two new faces together.", "The slab is bare and stoichiometric. A learned potential (PET-OMat) chose its cut and starting positions, from which r²SCAN relaxed it. A reconstruction may have been missed, and no other thickness was tried.", "The remaining notes are on the crystal's structure and ground state.", "r²SCAN puts the magnetic metals Cr, Fe and Co too low in energy beside many of their compounds, so one that has been made can seem unstable, most of all where that element is among its competing phases.", "r²SCAN can give a metal moments that are too large, or that the real one lacks, and can choose the wrong order."], "values": {"surface_energy_J_per_m2": 1.18, "work_function_eV": 3.0, "tensile_surface_stress_averaged_over_directions_N_per_m": 1.6, "outer_atoms_move_out_from_slab_middle_A": {"Co": -0.36}, "moment_within_spheres_of_topmost_atoms_μB": {"Co": 1.78}, "their_moment_within_spheres_in_the_crystal_μB": {"Co": 1.45}}, "structure": {"cell": {"a": 4.232, "b": 10.272, "c": 20.062}, "sites": [["Y", "4c", 0, 0.269, 0.25], ["Y", "8f", 0, -0.0168, 0.1547], ["Y", "8f", 0, 0.2734, 0.0662], ["Co", "4c", 0, 0.5744, 0.25], ["Co", "8f", 0, 0.3234, 0.6519], ["Co", "8f", 0, 0.4348, 0.5536], ["Ga", "4a", 0, 0, 0]], "relaxed_in": "r²SCAN", "starting_structure": "a measured one from the Crystallography Open Database", "slab": {"atoms": 88, "thickness_A": 18.3, "surface_cell": {"a": 4.23, "b": 22.54, "gamma": 90.0}}}, "ground_state": {"method": "r²SCAN", "program": "dft", "energy_above_hull_meV_per_atom": 51, "magnetic_order": "antiferromagnetic"}, "notes_on_the_results": {"notes": ["Another cut of this face gives 1.23 J/m²."]}, "run_times": {"this_property": ["The learned potential PET-OMat, first guess at the structure, which DFT may not use (44 atoms): 14 s on 4 vCPUs (AMD EPYC).", "The learned potential PET-OMat, screening and relaxations of candidate slabs, 3 runs (at most 96 atoms): from 65 s to 1.9 min (both of those: 1 face) on 16 vCPUs (AMD EPYC), summing to 4.5 min.", "r²SCAN relaxation in a fixed cell, 3 runs (spin-polarised, cell with vacuum): from 4.7 min (44 atoms, 36 k-points, 6 steps) to 14 min (88 atoms, 18 k-points, 5 steps) on 16 vCPUs, summing to 30 min.", "r²SCAN relaxation in a fixed cell, 2 runs (88 atoms, 18 k-points, spin-polarised, cell with vacuum, 7 steps): 12 to 13 min each on 32 vCPUs (AMD EPYC).", "r²SCAN single point, 8 runs (spin-polarised): from 2.1 min (44 atoms, 273 k-points) to 16 min (88 atoms, 39 k-points, cell with vacuum) on 16 vCPUs, summing to 54 min.", "r²SCAN single point (88 atoms, 39 k-points, spin-polarised, cell with vacuum): 11 min on 32 vCPUs (AMD EPYC).", "Together these used 43 vCPU-hours.", "These runs were for 5 cuts of its faces together."]}}